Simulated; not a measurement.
{"formula": "Fe5NiPt4", "space_group": "Pmmm", "property": "magnetic ground state among collinear orders", "method": {"name": "r²SCAN", "program": "dft", "known_error": "On metals of V to Ni other than oxides and halides in our tests, it told rightly whether a magnet has a net moment or is an antiferromagnet in 82 of 96, made strong magnets' net moments 14% too large on average, and gave moments to 13 of 22 that have no magnetic order. Its competing phases and elements may have used any of our builds. Put on one zero, their energies agreed within 0.13 meV per atom in nine of ten, but about one magnetic run in fifty ended in another state."}, "notes": ["The moments are spins alone, and a site's is that within a sphere whose radius is about 0.4 of its atom's shortest bond.", "A label such as Fe1 counts that element's sites, in the structure's order.", "The values with spin–orbit coupling rest on a further run, with no atom moved and the spins started along c. All the others leave it out.", "Moments that are too large can reverse the polarisation's sign, as they do in iron.", "r²SCAN puts the magnetic metals Cr, Fe and Co too low in energy beside many of their compounds, so one that has been made can seem unstable, most of all where that element is among its competing phases.", "In our tests r²SCAN made most magnetic metals' net moments too large, a few by over half. A weak moment can be several times too large, and even a large one may not be real."], "caution": "Some of these results are doubtful; see the notes after them.", "values": {"magnetic_order": "ferromagnetic", "kind_of_order_is_decided_in_this_method": true, "net_moment_μB_per_formula_unit": 18.0, "magnetisation_T": 1.56, "site_moments_μB": {"Fe1": 3.29, "Fe2": 3.29, "Fe3": 3.15, "Ni": 0.85, "Pt1": 0.43, "Pt2": 0.4}, "spin_polarisation_at_fermi_level_percent": -59, "with_spin_orbit": {"sizes_of_spin_moments_μB": {"Fe": {"from": 3.14, "to": 3.29}, "Ni": 0.85, "Pt": 0.41}, "net_spin_moment_μB_per_formula_unit": 17.99}, "without_it_on_the_same_k_points": {"sizes_of_spin_moments_μB": {"Fe": {"from": 3.15, "to": 3.3}, "Ni": 0.85, "Pt": 0.42}, "net_spin_moment_μB_per_formula_unit": 18.07}, "list_of_orders": [{"order": "parallel spins", "energy_meV_per_magnetic_atom": 0}, {"order": "spins opposed in none of the Fe3–Fe3 pairs at 2.42 Å, none of the Fe2–Fe3 pairs at 2.76 Å, all of the Fe1–Fe2 pairs at 2.78 Å and none of the Fe1–Fe1 pairs at 3.67 Å", "energy_meV_per_magnetic_atom": 16.3}, {"order": "spins opposed in none of the Fe3–Fe3 pairs at 2.42 Å, none of the Fe2–Fe3 pairs at 2.76 Å, half of the Fe1–Fe2 pairs at 2.78 Å and none of the Fe1–Fe1 pairs at 3.67 Å", "energy_meV_per_magnetic_atom": 19.9}, {"order": "spins opposed in all of the Fe3–Fe3 pairs at 2.42 Å, none of the Fe2–Fe3 pairs at 2.76 Å, none of the Fe1–Fe2 pairs at 2.78 Å and none of the Fe1–Fe1 pairs at 3.67 Å", "energy_meV_per_magnetic_atom": 93}]}, "structure": {"cell": {"a": 2.71, "b": 3.673, "c": 13.5}, "sites": [["Fe", "1a", 0, 0, 0], ["Fe", "2q", 0, 0, 0.2059], ["Fe", "2q", 0, 0, 0.4105], ["Ni", "1h", 0.5, 0.5, 0.5], ["Pt", "2t", 0.5, 0.5, 0.1025], ["Pt", "2t", 0.5, 0.5, 0.3085]], "relaxed_in": "r²SCAN", "starting_structure": "a calculated one from the Alexandria database"}, "ground_state": {"method": "r²SCAN", "program": "dft", "energy_above_hull_meV_per_atom": 15}, "notes_on_the_results": {"notes": ["By their coarse meshes of k-points, the list's energies can be several meV off.", "The polarisation is averaged over about 0.1 eV, and is negative since it favours the minority spin.", "This is the lowest state found from 36 collinear starts. The list's distances and energies, per Fe or Ni atom, are from rougher runs with fewer k-points, on the structure relaxed from parallel spins. With the two compared states relaxed and with the full k-points, the best other state lies 13.2 meV per Fe or Ni atom higher. The list leaves out further states, from +27 up."]}}